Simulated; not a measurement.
{"step": "Cu(CH3)* → Cu* + CH3*", "face": "θ-CuAl₂(101)", "about": "Part of a network of reactions for the thermal atomic layer deposition of CuAl2 on itself. The slab was cut from the crystal at rev-vdW-DF2's lattice (a = 6.044, c = 4.870 Å), and is 6.3 Å thick, with its lowest 42% of atoms held and Al and Cu outermost. In rev-vdW-DF2 its surface energy is 20% above that of the lowest face that was tried, (001), at chemical potentials midway between those of the film's equilibria with its two neighbouring solids. In rev-vdW-DF2's tests of this slab with Cl, CO and an adatom, a finer k-mesh than the energies' moved an energy of adsorption by up to 0.03 eV (2.5%), a wider cell (where the site was the same) by 0.01 eV (1.1%), and more held layers by 0.11 eV (10.4%), where the percentages are of those energies' mean size. By rev-vdW-DF2's static energies this ending would take up more Al even at the film's Al-poor limit, so a lone fragment here binds to a face that would probably be partly covered. The film is taken to be this form of the crystal, though it may grow in another, or be amorphous.", "method": "Plane-wave PAW DFT in our DFT code. rev-vdW-DF2 made the structures and vibrations, from starts that learned potentials proposed, and r²SCAN+rVV10, optB88-vdW and RPBE are single points on those structures. optB88-vdW is close kin to rev-vdW-DF2, so their agreement shows little, and RPBE has no dispersion, so it binds large fragments too weakly. A star marks what is adsorbed. Each fragment is alone in its cell on a clean face, where a film that grows is crowded and rough. Energies are electronic, with no zero-point energy unless they say so. The slab is Al48Cu24, with its lowest 30 atoms held, in a cell of 1.41 nm² by 22.5 Å, with a dipole correction. Its k-mesh is 2×2 shifted for structures and 3×3 shifted for energies, which are extrapolated from a Gaussian smearing of 0.2 eV. Each energy had a search for lower electronic states. rev-vdW-DF2's also tested for a magnet, and the other methods have spin only where it found one. Wavenumbers are with the slab held still, so by the reduced mass the stretch of a bond to one of its atoms is too low, by up to about half where that atom is much the lighter. Reactants and products are each at their lowest found, and apart, from runs that aren't among those timed here. Atoms count as bonded within 1.22 times the sum of their covalent radii plus 0.1 Å, and hollows of different stacking aren't told apart.", "search": "The learned potential PET-MAD began 18 scans and 40 guesses with the bonds half made, and refined the lowest, which it also tried at 24 other places. Another learned potential climbed from 32 copies of the lowest tops. DFT tried 1 of the lowest paths, and a lower one may exist. Moves between sites and conformers are taken to be faster than the step. One calculator jumped between all these structures, which is the likely cause of any warning on its trajectory's energy.", "known_errors": ["Against 15 barriers of small molecules on Ru, Rh, Ir and NiAl, derived from measurements (three are those of functionals that match molecular beams, one of them RPBE), the mean absolute error was 0.41 eV (46% of the mean size) in rev-vdW-DF2, 0.50 (55%) in r²SCAN+rVV10, 0.35 (39%) in optB88-vdW and 0.16 (18%) in RPBE. On average rev-vdW-DF2 put the 7 from the gas 0.56 eV (77%) too low, the 5 splittings on the surface 0.29 eV (31%) too low and the 3 recombinations 0.28 eV (22%) too high. In rev-vdW-DF2, 29 differences between them of over 0.2 eV (0.87 on average) were 58% off, and 86% had the right sign. So rev-vdW-DF2 missed our pass mark (0.2 eV and 25%, with differences under 50% off and 85% right in sign). RPBE met it. Trends between faces are barely tested. No measured case had a halogen, a precursor or a large ligand, or was on Mo or a silicide.", "In all 26 whole reactions that were checked against tabulated enthalpies (of metal halides, carbonyls and RuO₄), all four methods put the way from the gaseous precursor to the film too far uphill, by a mean 1.6 to 1.9 eV a molecule (47% to 57% of the mean size). Their spread doesn't show this error, and how it's shared among the steps is unknown.", "A random 162 steps were searched again on PET-MAD alone, about three times as hard and from another seed. In rev-vdW-DF2 its top was over 0.1 eV lower (about 14% of a typical barrier) in 24, and that much higher in 11. Only 10 of the lower ones were converged saddles that lead to the products, and those were at most 0.5 eV lower.", "As a test of the program alone, VASP made r²SCAN+rVV10 single points on the same structures for 1099 steps of smaller fragments without spin. Its barriers differed from our DFT code's by a mean 0.004 eV (0.6% of their mean size), and by at most 0.03."], "outcome": "The top is a saddle that was converged on DFT's forces, with a negative curvature along its mode. DFT relaxations from its two sides gave the structures before and after it. Those could stop at 0.05 eV/Å, so either may be a shelf and no true minimum.", "top_above_the_reactants_eV": {"rev-vdW-DF2": 0.03, "r²SCAN+rVV10": 0.07, "optB88-vdW": 0.0, "RPBE": 0.0, "range": "0.07 eV, of values near zero (0.07 eV without RPBE)"}, "reaction_energy_eV": {"rev-vdW-DF2": -0.26, "r²SCAN+rVV10": -0.24, "optB88-vdW": -0.3, "RPBE": -0.34, "range": "0.10 eV, 35% of their mean size (0.06 eV without RPBE)", "signs": "agree"}, "rates": {"about": "By transition-state theory, at kT/h over the highest in free energy of the top and the two sides, with no tunnelling, diffusion or count of equivalent paths. Where two fragments meet, a constant is per site, and is to be multiplied by both coverages. The adsorbate's atoms vibrate harmonically on a rigid slab, with imaginary modes and those under 50 cm⁻¹ raised to that, which understates the entropy of what is loosely bound.", "°C": [200, 300, 400], "forward": {"rev-vdW-DF2_zero_point_change_to_the_top_eV": -0.01, "rev-vdW-DF2_prefactor_over_the_top_at_300_°C_per_s": "5.1e+12", "log10_rate_constant_per_s": {"rev-vdW-DF2": [12.4, 12.5, 12.5], "r²SCAN+rVV10": [12.1, 12.2, 12.3], "optB88-vdW": [12.8, 12.8, 12.8], "RPBE": [12.8, 12.8, 12.8], "range": [0.7, 0.6, 0.5], "range_without_RPBE": [0.7, 0.6, 0.5]}}, "backward": {"rev-vdW-DF2_zero_point_change_to_the_top_eV": -0.02, "rev-vdW-DF2_prefactor_over_the_top_at_300_°C_per_s": "1.9e+12", "log10_rate_constant_per_s": {"rev-vdW-DF2": [9.3, 9.9, 10.2], "r²SCAN+rVV10": [9.2, 9.8, 10.2], "optB88-vdW": [9.3, 9.8, 10.2], "RPBE": [8.8, 9.4, 9.9], "range": [0.5, 0.5, 0.3], "range_without_RPBE": [0.1, 0.1, 0.0]}}}, "in_rev-vdW-DF2": {"apart": {"Cu(CH3)*": "Cu to 5 Al and 1 Cu; C to 1 Al", "Cu*": "Cu to 5 Al and 1 Cu", "CH3*": "C to 1 Al"}, "along_the_path": {"before": {"eV_against_the_top_on_the_structures_mesh": -0.04, "parting_Cu1–C2_Å": 2.28, "bonded": "Cu to 5 Al and 1 Cu; C to 1 Al"}, "top": {"eV_against_the_top_on_the_structures_mesh": 0.0, "parting_Cu1–C2_Å": 2.83, "bonded": "Cu to 5 Al and 1 Cu; C to 1 Al"}, "after": {"eV_against_the_top_on_the_structures_mesh": -0.27, "parting_Cu1–C2_Å": 4.15, "bonded": "Cu to 5 Al and 2 Cu; C to 1 Al"}}, "at_the_top": {"bonds_to_the_slab_Å": {"Cu1–Al(s)": [2.34, 2.58, 2.59, 2.6, 2.64], "Cu1–Cu(s)": [2.54], "C2–Al(s)": [2.02]}, "own_bonds_Å": {"C2–H3": 1.1, "C2–H4": 1.1, "C2–H5": 1.11}, "bader_charge_e": -1.57, "bader_charges_e": {"Cu1": -0.9, "C2": -0.69, "H3": 0.02, "H4": 0.01, "H5": -0.01}, "work_function_eV": {"clean": 4.6, "with_it": 4.49}, "d_band_centre_of_the_bonded_atoms_when_clean_eV": -3.3, "largest_move_of_a_slab_atom_Å": 0.25, "wavenumbers_cm-1": "57i 98 100 118 141 165 441 556 598 1161 1355 1371 2853 2947 3004", "structure_Å": "Cu1 0.00 0.00 0.18; C2 -1.41 -1.70 1.95; H3 -2.24 -1.42 2.62; H4 -1.08 -2.72 2.18; H5 -0.56 -1.03 2.19; Al(s) 0.45 0.50 -2.07; Al(s) -1.64 1.87 -0.58; Al(s) 1.49 -1.99 -0.71; Cu(s) 2.48 0.33 -0.26; Al(s) 1.05 2.35 0.06; Al(s) -2.11 -1.50 0.06"}}, "run_times": ["a search for a fragment's poses with the learned potential PET-MAD (77 atoms): 221 s on 16 vCPUs (Intel Xeon).", "a search for a step's saddles with the learned potential PET-MAD (77 atoms): 1,211 s on 16 vCPUs (AMD EPYC).", "rev-vdW-DF2 search for a saddle and its ends in our DFT code, with the learned potential PET-MAD choosing the steps (77 atoms): 417 s on 16 vCPUs (AMD EPYC).", "rev-vdW-DF2 relaxation of a slab in our DFT code (72 atoms): 53 s on 16 vCPUs (Intel Xeon).", "rev-vdW-DF2 single point on a slab in our DFT code, with a search for lower electronic states, 3 runs (72 to 77 atoms): 18 to 428 s each on 16 vCPUs (AMD EPYC, Intel Xeon).", "r²SCAN+rVV10 single point on a slab in our DFT code, with a search for lower electronic states, 2 runs (72 to 77 atoms): 129 to 152 s each on 16 vCPUs (AMD EPYC, Intel Xeon).", "optB88-vdW single point on a slab in our DFT code, with a search for lower electronic states, 2 runs (72 to 77 atoms): 28 to 70 s each on 16 vCPUs (AMD EPYC, Intel Xeon).", "RPBE single point on a slab in our DFT code, with a search for lower electronic states, 2 runs (72 to 77 atoms): 21 to 61 s each on 16 vCPUs (AMD EPYC, Intel Xeon).", "searches for saddles and their ends with a learned potential, and not DFT (77 atoms): 28 s on one shared H100.", "rev-vdW-DF2 force constants of an adsorbate by finite differences in our DFT code (77 atoms): 278 s on 16 vCPUs (AMD EPYC)."]}